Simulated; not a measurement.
{"formula": "Cs3Cu2I5", "space_group": "Pnma", "property": "band gap", "method": {"name": "HSE06, without phonons or spin–orbit coupling, but for the values that name the coupling", "program": "dft", "known_error": "In our tests on 80 compounds of Cu or Ag, HSE06 missed the measured gap by 0.35 eV on average, and was usually too narrow."}, "notes": ["The change that spin–orbit coupling makes to the gap is from HSE06 made self-consistent with it."], "structure": {"cell": {"a": 10.089, "b": 11.576, "c": 14.145}, "sites": [["Cs", "4c", 0.0887, 0.25, 0.0505], ["Cs", "8d", 0.0521, 0.5107, 0.3224], ["Cu", "4c", 0.2118, 0.25, 0.4548], ["Cu", "4c", 0.2409, 0.25, 0.6268], ["I", "4c", 0.1593, 0.25, 0.7938], ["I", "4c", 0.2957, 0.25, 0.2841], ["I", "4c", 0.4615, 0.25, 0.0116], ["I", "8d", 0.1938, 0.5589, 0.0497]], "relaxed_in": "r²SCAN+rVV10", "starting_structure": "a measured one from the Crystallography Open Database"}, "values": {"band_gap_eV": 3.86, "gap_type": "direct", "valence_top_at": "Γ", "conduction_bottom_at": "Γ", "least_direct_gap_eV": 3.86, "band_gap_with_spin_orbit_eV": 3.68, "least_direct_gap_with_spin_orbit_eV": 3.68}, "measured": ["The measured optical gap is 4.25 eV, as the lowest-energy peak, at 10 K, by photoluminescence excitation spectroscopy, on a single crystal, taken here to be of the form with space group Pnma (van Blaaderen et al., Chemistry of Materials, 2023).", "A measured optical gap includes the effect of vibrations, which usually narrow it, by as much as 1 eV in the widest gaps. The exciton's binding lowers it too, and only some calculations include that. It can lie above a calculated one where the gap is indirect or forbidden, or where it is read from a Tauc plot, which depends on the kind of transition that is assumed.", "Measured: band gap 3.8 eV (single crystal).", "Measured: optical gap 4.1 eV (300 K, lowest peak of the photoluminescence excitation spectrum)."], "ground_state": {"method": "r²SCAN+rVV10", "program": "dft", "energy_above_hull_meV_per_atom": 0, "band_gap_eV": 2.95, "band_gap_with_spin_orbit_eV": 2.86, "magnetic_order": "none"}, "run_times": {"this_property": ["HSE06 single point (40 atoms, 4 k-points): 37 s on 32 vCPUs (AMD EPYC).", "HSE06+SOC single point (40 atoms, 4 k-points): 2.7 min on 32 vCPUs (AMD EPYC).", "Together these used 1.8 vCPU-hours."]}}